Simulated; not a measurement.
{"material": "amorphous SiO₂/largely crystalline HfO₂ with an oxide layer of 50% Ba and 50% Bi", "family": "dipole layers between amorphous silica and largely crystalline hafnia", "design": {"dopant": "Ba", "codopant": "Bi", "share": 50}, "added_cations_1e14_per_cm2": {"Ba": 3.63, "Bi": 3.63}, "method": "Learned potentials made this structure. NEP89 quenched the two films, and PET-MAD relaxed them, and then, with every mass set to 25 u, melted the middle of the stack at 5000 K, held it at 3200 K for 4.5 ps, cooled it to 1400 K in 9 ps and then to 100 K, and relaxed it. r²SCAN at 500 eV (PAW, Γ point, dipole correction) then relaxed it for up to 12 steps, towards 0.12 eV/Å. Atoms tagged 0 stayed where the potentials put them, and those tagged 2 moved as one body. The undoped stacks' and crystalline oxides' values were calculated beforehand in the DFT code, with the same PAW files. A threshold shift is the vacuum step of a blank, which is the same stack with a layer of HfO₂, less this stack's.", "check_against_measurements": "This method missed its check: for six elements, differences between mean shifts were 0.32 V off, where 0.25 was allowed and predicting no change gives 0.44. That supports a large change's direction, and not its size. The other quantities are unchecked. No measured shift was compared for Ba. No measured shift was compared for Bi.", "limits": "There is no silicon channel, gate metal or fixed charge, and the layer was put at the interface by hand. The potentials have no explicit long-range electrostatics. PET-MAD's energies favour large dipoles more than r²SCAN's do, so it probably exaggerates differences between layers. The slab's free faces can set its gap. The melt's height is fixed by an assumed volume for each oxide, which the added thickness mostly repeats.", "note": "This is one small glass. Its step scatters from glass to glass by 0.6 to 1.2 V, depending on the layer, so only the mean of many is a prediction. A state's shares are as the DFT code divides it among the atoms, and another division would give other shares.", "zero_of_the_shifts": "The blank only adds HfO₂ to HfO₂, which should shift nothing, yet its vacuum step lies 0.26 ± 0.05 V from that of the stack with no layer, for an unknown cause. So the zero of these shifts is unsure by about that much, and those from the blank were mostly more negative than the measured ones.", "threshold_shift_of_all_cells_V": {"mean": -1.156, "standard_error": 0.077, "cells": 127, "mean_from_the_stack_with_no_layer": -0.893}, "r2SCAN": {"vacuum_step_hafnia_less_silica_eV": -0.805, "slab_gap_eV": 3.804, "highest_filled_state_shares": {"O": 0.91, "Si": 0.0, "Hf": 0.02, "Bi": 0.02, "Ba": 0.05}, "lowest_empty_state_shares": {"O": 0.4, "Si": 0.03, "Hf": 0.0, "Bi": 0.56, "Ba": 0.01}, "threshold_shift_V": -0.72, "largest_force_left_eV_per_angstrom": 0.108, "dopants": {"Ba": {"effective_coordination_number": 6.54, "oxygen_bond_angstrom": 2.736, "share_of_its_oxygens_on_Si": 0.38, "share_of_its_oxygens_on_Hf": 0.65}, "Bi": {"effective_coordination_number": 3.19, "oxygen_bond_angstrom": 2.114, "share_of_its_oxygens_on_Si": 0.55, "share_of_its_oxygens_on_Hf": 0.18}}, "Si_O_Si_bridges": 42, "oxygens_on_one_Si": 12, "O_O_bonds": 0}, "structure_from_the_learned_potentials": {"cell_angstrom": [10.5, 10.5, 30.0], "elements": "O Si Si O O O Si O O O O Si O Si Si O Si Si O O O Si Si O O O O O O O O O Si O O O Si Si O O O Si O O O O Si O Si O Si O O O O Si O O Si Si O O Si Si O O Si O Si O O O Hf O O Hf O O Hf O O O Hf Hf Hf O O Hf O O Hf O O Hf O O O Hf O O O O O O Hf Hf O O O O O O O O O O O Hf Hf O O O O O O Hf Hf O O Hf O O Hf Hf Hf O O O O Hf O Hf Hf Hf Bi Ba O O Ba O O O O O Ba Bi O Bi Bi Ba O O", "tags": "110111100111101011111011101101111001010000000011000001100111110010010000122122112221122122111222111111122111211212221221112122122211222221111221111111111111111111", "positions_angstrom": [[2.569, 2.553, 13.74], [1.732, 8.077, 9.564], [0.545, 3.571, 8.984], [0.721, 4.492, 13.947], [0.156, 4.692, 10.092], [9.861, 6.017, 12.178], [5.181, 8.755, 13.935], [4.433, 6.752, 5.397], [5.133, 9.379, 5.893], [10.385, 10.292, 10.519], [4.862, 5.559, 9.645], [10.155, 6.132, 10.618], [0.725, 1.575, 12.295], [8.955, 9.348, 7.033], [5.661, 5.964, 15.003], [5.259, 4.156, 5.453], [3.718, 9.728, 11.402], [0.159, 1.386, 10.837], [6.295, 1.74, 16.677], [6.015, 1.672, 10.31], [8.742, 3.834, 13.212], [8.358, 6.497, 8.287], [2.133, 1.154, 13.019], [5.216, 4.797, 18.601], [2.291, 3.911, 16.081], [4.256, 7.725, 7.834], [8.772, 6.536, 9.844], [4.129, 8.753, 12.655], [6.817, 6.023, 8.21], [3.127, 6.807, 17.98], [7.489, 1.078, 13.317], [4.86, 7.455, 14.864], [5.961, 0.253, 9.631], [9.848, 2.943, 8.009], [9.446, 10.3, 8.247], [9.253, 5.172, 16.949], [4.066, 5.213, 5.831], [1.516, 3.34, 14.769], [5.896, 3.523, 7.863], [5.955, 1.586, 5.938], [10.474, 4.151, 5.72], [6.244, 3.152, 6.317], [1.408, 8.662, 8.07], [2.59, 8.597, 5.83], [10.284, 9.016, 6.108], [8.441, 7.936, 7.607], [8.624, 6.379, 16.06], [9.035, 1.689, 10.45], [6.064, 0.06, 6.551], [7.864, 3.404, 6.13], [1.165, 8.214, 6.537], [2.559, 4.74, 5.383], [1.379, 4.453, 7.886], [7.467, 10.033, 9.845], [1.978, 10.38, 13.953], [1.242, 4.994, 6.335], [0.971, 6.608, 6.366], [2.565, 6.682, 9.451], [9.739, 5.03, 13.5], [8.959, 0.124, 9.741], [4.997, 9.711, 10.429], [7.021, 4.332, 10.193], [9.262, 3.897, 6.795], [3.867, 6.323, 8.624], [2.493, 9.103, 10.543], [5.434, 0.229, 8.051], [4.122, 8.143, 6.236], [0.472, 7.493, 10.376], [6.134, 4.733, 8.924], [9.126, 5.378, 7.437], [7.634, 10.082, 6.394], [3.843, 5.244, 7.43], [1.798, 1.93, 17.204], [5.458, 7.664, 22.8], [5.457, 10.387, 22.607], [3.557, 4.903, 17.529], [8.957, 7.664, 22.799], [7.209, 5.178, 24.562], [10.324, 8.957, 17.68], [7.034, 6.907, 20.97], [8.96, 10.387, 22.607], [0.207, 2.737, 24.612], [8.958, 3.885, 24.188], [10.487, 4.886, 18.602], [8.785, 3.651, 20.821], [3.707, 5.178, 24.562], [8.956, 2.413, 22.799], [1.737, 10.412, 20.342], [3.707, 7.986, 24.614], [7.207, 2.736, 24.617], [9.004, 0.358, 19.92], [0.29, 3.068, 17.954], [8.984, 7.882, 16.578], [8.959, 9.134, 24.19], [0.208, 7.986, 24.613], [0.208, 10.428, 24.564], [4.67, 5.065, 15.883], [2.223, 6.952, 19.872], [0.083, 7.068, 18.602], [7.177, 0.602, 20.976], [2.724, 8.824, 19.842], [3.045, 2.914, 18.5], [6.83, 3.837, 20.862], [0.206, 5.178, 24.562], [1.958, 3.884, 24.188], [9.166, 7.324, 20.263], [3.87, 6.585, 20.948], [5.285, 9.686, 19.376], [7.207, 10.427, 24.564], [3.139, 1.339, 20.797], [5.11, 10.041, 14.885], [8.959, 5.138, 22.604], [10.442, 9.243, 19.895], [1.958, 10.387, 22.607], [5.458, 5.138, 22.606], [5.458, 2.413, 22.801], [8.535, 2.287, 19.428], [5.458, 3.884, 24.189], [7.207, 6.549, 23.088], [9.198, 0.084, 17.899], [0.153, 1.158, 20.967], [1.107, 8.996, 16.199], [1.958, 2.412, 22.799], [8.012, 8.964, 19.846], [3.708, 2.737, 24.614], [3.707, 1.298, 23.09], [5.484, 5.247, 20.493], [7.208, 7.986, 24.616], [1.957, 5.138, 22.605], [1.958, 9.134, 24.189], [0.278, 3.866, 20.547], [0.402, 6.746, 21.052], [0.207, 6.548, 23.087], [5.458, 9.134, 24.19], [0.206, 1.298, 23.089], [1.957, 7.664, 22.797], [3.708, 10.428, 24.565], [3.457, 1.182, 16.374], [1.972, 5.01, 19.13], [2.287, 3.257, 20.422], [1.538, 0.309, 18.364], [7.207, 1.298, 23.09], [3.707, 6.549, 23.088], [6.281, 9.209, 20.839], [0.982, 8.557, 14.152], [8.699, 2.51, 16.505], [9.694, 9.324, 13.519], [8.82, 5.377, 19.686], [5.537, 1.966, 19.219], [6.704, 8.629, 13.352], [3.992, 3.929, 20.892], [3.273, 0.714, 11.904], [7.015, 6.258, 15.894], [9.288, 6.176, 14.57], [6.658, 6.656, 11.622], [5.004, 1.738, 15.129], [0.635, 2.143, 15.424], [7.146, 2.73, 11.93], [7.987, 9.949, 14.49], [3.848, 9.164, 17.255], [1.073, 2.275, 9.802], [5.988, 5.39, 13.556]]}, "structure_after_r2SCAN": {"cell_angstrom": [10.5, 10.5, 30.0], "elements": "O Si Si O O O Si O O O O Si O Si Si O Si Si O O O Si Si O O O O O O O O O Si O O O Si Si O O O Si O O O O Si O Si O Si O O O O Si O O Si Si O O Si Si O O Si O Si O O O Hf O O Hf O O Hf O O O Hf Hf Hf O O Hf O O Hf O O Hf O O O Hf O O O O O O Hf Hf O O O O O O O O O O O Hf Hf O O O O O O Hf Hf O O Hf O O Hf Hf Hf O O O O Hf O Hf Hf Hf Bi Ba O O Ba O O O O O Ba Bi O Bi Bi Ba O O", "tags": "110111100111101011111011101101111001010000000011000001100111110010010000122122112221122122111222111111122111211212221221112122122211222221111221111111111111111111", "positions_angstrom": [[2.186, 2.517, 13.827], [1.703, 8.074, 9.563], [0.545, 3.571, 8.984], [0.203, 4.352, 13.959], [0.146, 4.688, 10.099], [9.766, 6.04, 12.177], [4.847, 8.767, 13.98], [4.433, 6.752, 5.397], [5.133, 9.379, 5.893], [10.293, 10.265, 10.546], [4.862, 5.565, 9.64], [10.117, 6.118, 10.623], [0.49, 1.628, 12.253], [8.955, 9.348, 7.033], [5.143, 5.932, 14.984], [5.259, 4.156, 5.453], [3.567, 9.81, 11.408], [0.047, 1.391, 10.756], [5.725, 1.73, 16.804], [5.98, 1.72, 10.261], [8.253, 3.98, 12.886], [8.358, 6.497, 8.287], [1.846, 1.14, 13.009], [4.6, 4.697, 18.583], [1.727, 3.838, 16.1], [4.256, 7.725, 7.834], [8.744, 6.526, 9.843], [3.885, 8.81, 12.65], [6.817, 6.023, 8.21], [2.501, 6.728, 17.963], [7.075, 1.214, 13.298], [4.434, 7.464, 14.862], [5.912, 0.275, 9.641], [9.848, 2.943, 8.009], [9.446, 10.3, 8.247], [8.775, 5.131, 16.834], [4.066, 5.213, 5.831], [1.018, 3.224, 14.78], [5.896, 3.523, 7.863], [5.955, 1.586, 5.938], [10.474, 4.151, 5.72], [6.244, 3.152, 6.317], [1.408, 8.662, 8.07], [2.59, 8.597, 5.83], [10.284, 9.016, 6.108], [8.441, 7.936, 7.607], [8.127, 6.33, 15.954], [8.984, 1.693, 10.281], [6.064, 0.06, 6.551], [7.864, 3.404, 6.13], [1.165, 8.214, 6.537], [2.559, 4.74, 5.383], [1.379, 4.453, 7.886], [7.398, 10.02, 9.831], [1.643, 10.326, 13.877], [1.242, 4.994, 6.335], [0.971, 6.608, 6.366], [2.571, 6.7, 9.454], [9.337, 5.014, 13.396], [8.892, 0.123, 9.721], [4.89, 9.835, 10.488], [6.956, 4.315, 10.236], [9.262, 3.897, 6.795], [3.867, 6.323, 8.624], [2.406, 9.172, 10.489], [5.434, 0.229, 8.051], [4.122, 8.143, 6.236], [0.461, 7.462, 10.383], [6.134, 4.733, 8.924], [9.126, 5.378, 7.437], [7.634, 10.082, 6.394], [3.843, 5.244, 7.43], [1.219, 1.83, 17.217], [4.786, 7.551, 22.767], [4.785, 10.274, 22.573], [2.961, 4.842, 17.508], [8.286, 7.551, 22.765], [6.538, 5.065, 24.528], [9.777, 8.908, 17.644], [6.365, 6.799, 20.933], [8.288, 10.274, 22.574], [-0.465, 2.624, 24.578], [8.286, 3.772, 24.155], [9.89, 4.816, 18.562], [8.132, 3.571, 20.782], [3.035, 5.065, 24.528], [8.284, 2.3, 22.765], [1.073, 10.324, 20.333], [3.035, 7.873, 24.58], [6.535, 2.623, 24.583], [8.333, 0.254, 19.878], [-0.297, 2.991, 17.924], [8.496, 7.837, 16.443], [8.287, 9.021, 24.157], [-0.464, 7.873, 24.58], [-0.464, 10.316, 24.53], [4.104, 5.08, 15.863], [1.576, 6.869, 19.853], [-0.53, 7.005, 18.558], [6.519, 0.498, 20.946], [2.036, 8.74, 19.786], [2.418, 2.834, 18.507], [6.182, 3.754, 20.841], [-0.465, 5.066, 24.528], [1.286, 3.771, 24.155], [8.515, 7.235, 20.197], [3.222, 6.504, 20.92], [4.606, 9.569, 19.398], [6.536, 10.314, 24.53], [2.474, 1.243, 20.773], [4.742, 10.033, 14.957], [8.287, 5.025, 22.571], [9.778, 9.156, 19.868], [1.286, 10.274, 22.573], [4.786, 5.025, 22.572], [4.786, 2.3, 22.768], [7.895, 2.195, 19.393], [4.786, 3.772, 24.155], [6.535, 6.436, 23.054], [8.581, -0.024, 17.855], [-0.522, 1.053, 20.934], [0.576, 9.008, 16.152], [1.286, 2.299, 22.765], [7.344, 8.86, 19.801], [3.036, 2.624, 24.581], [3.035, 1.185, 23.056], [4.842, 5.172, 20.468], [6.536, 7.873, 24.582], [1.285, 5.025, 22.572], [1.286, 9.021, 24.156], [-0.376, 3.783, 20.511], [-0.266, 6.651, 21.013], [-0.465, 6.435, 23.054], [4.787, 9.021, 24.157], [-0.466, 1.185, 23.055], [1.285, 7.551, 22.764], [3.036, 10.315, 24.531], [2.918, 1.098, 16.422], [1.35, 4.932, 19.115], [1.64, 3.186, 20.426], [0.876, 0.214, 18.344], [6.535, 1.185, 23.056], [3.035, 6.436, 23.054], [5.626, 9.094, 20.829], [0.542, 8.567, 14.104], [8.112, 2.445, 16.578], [9.286, 9.36, 13.408], [8.185, 5.282, 19.607], [4.87, 1.883, 19.274], [6.388, 8.652, 13.446], [3.351, 3.846, 20.863], [3.064, 0.774, 11.946], [6.518, 6.166, 15.866], [8.747, 6.128, 14.432], [6.681, 6.62, 11.776], [4.492, 1.694, 15.221], [0.126, 2.017, 15.392], [6.523, 2.889, 12.02], [7.653, 10.074, 14.438], [3.285, 9.066, 17.22], [1.062, 2.261, 9.789], [5.492, 5.38, 13.53]]}, "run_times": ["melt and quench of 2 cells with the learned potential PET-MAD, 64 runs (162 atoms): 2,281 to 5,493 s each on 4 vCPUs (AMD EPYC, Intel Xeon).", "r²SCAN relaxation, 128 runs (162 atoms): 98 to 1,058 s each on 16 vCPUs (AMD EPYC, Intel Xeon).", "HSE06 single point, 4 runs (162 atoms): 398 to 1,083 s each on 16 vCPUs (AMD EPYC, Intel Xeon)."]}